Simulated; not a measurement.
{"formula": "YAg2GaS4", "space_group": "P1", "property": "point defect", "of": {"defect": "Si on Ga's site", "site": ["Ga", "1a", 0.9695, 0.5799, 0.5732]}, "method": {"name": "HSE06 supercell at one k-point, with the atoms held where r²SCAN left them after a search in PBEsol, and corrected for its size", "program": "VASP 6.6.1, with our DFT code for the band gap and the permittivities, and pydefect 0.10.1 for the correction"}, "notes": ["Only the nearest neighbours are listed, so longer bonds may be left out.", "The remaining notes are on the crystal's structure and ground state.", "r²SCAN puts Cu's and Ag's filled d levels too high, so such a compound's gap is typically 0.6 to 1.1 eV too narrow, and can close."], "structure": {"cell": {"a": 7.535, "b": 7.786, "c": 7.801, "alpha": 103.25, "beta": 109.99, "gamma": 112.96}, "sites": [["Ag", "1a", 0, 0, 0], ["Ag", "1a", 0.2212, 0.9388, 0.4368], ["Ag", "1a", 0.4782, 0.1818, 0.1636], ["Ag", "1a", 0.7244, 0.4127, 0.9578], ["Y", "1a", 0.3793, 0.5927, 0.9736], ["Y", "1a", 0.8565, 0.0787, 0.4417], ["Ga", "1a", 0.4332, 0.5495, 0.5205], ["Ga", "1a", 0.9695, 0.5799, 0.5732], ["S", "1a", 0.2873, 0.372, 0.1832], ["S", "1a", 0.3479, 0.3088, 0.6533], ["S", "1a", 0.3521, 0.7784, 0.6914], ["S", "1a", 0.4241, 0.8868, 0.2559], ["S", "1a", 0.812, 0.7776, 0.6268], ["S", "1a", 0.8255, 0.7899, 0.1558], ["S", "1a", 0.8793, 0.3556, 0.2738], ["S", "1a", 0.929, 0.3911, 0.7578]], "relaxed_in": "r²SCAN", "starting_structure": "a calculated one from the Alexandria database"}, "values": {"host_band_gap_eV": 1.76, "stable_charges": [1, -1], "transition_levels": [{"charges": "+1/-1", "above_valence_band_eV": 1.3, "below_conduction_band_eV": 0.45}]}, "ground_state": {"method": "r²SCAN", "program": "our DFT code", "energy_above_hull_meV_per_atom": 92, "magnetic_order": "none"}, "notes_on_the_results": {"notes": ["Charges from +1 to −1 were calculated, in a supercell of 64 atoms whose images lie 12.2 Å apart. There, at one mean-value k-point, away from Γ, VASP relaxed 13 defect structures with PBEsol, and then, with r²SCAN, the best at each charge that the defect held. A relaxation stops, often at its first step in the second functional, once it is predicted to gain under 4 meV more in the first or 8 meV in the second, and that gain is counted. One that runs out of steps may have up to 50 meV left. The size correction (after Kumagai and Oba) uses a static permittivity of 10.6 to 13.5 by axis. Of two sites it is on the one that is lowest at a charge of +1, by 0.41 eV in PBEsol. Its other charges were started only there, and on another site its levels may differ.", "VASP then ran HSE06 on four of the defect's structures and on the perfect cell, with the atoms held. Those are the states that were stable in r²SCAN or might become so, and the hybrid hasn't tested any other charge. The valence-band top is the perfect cell's highest level, moved by r²SCAN's step from its k-point to the true top, and the gap of 1.8 eV is HSE06's by our DFT code.", "As the Fermi level rises through the gap, the defect's charge goes from +1 to −1. (+1/−1) lies 1.30 eV above the valence-band top and 0.45 eV below the conduction-band bottom. It takes more than one electron at once (negative U), and there the charge 0 lies 0.19 eV higher.", "Counting from the valence-band top, the study from r²SCAN's energies, in the same gap, has (+1/−1) at 1.27 eV.", "At a charge of +1, it has 4 S at 2.11 to 2.20 Å, where Ga had 4 S at 2.26 to 2.37 Å. At a charge of −1, it has 4 S at 2.11 to 2.18 Å, where Ga had 4 S at 2.26 to 2.37 Å, and lies 0.4 Å off the site, and one S atom has moved 1.0 Å off its site."], "on_the_method": {"known_error": "Twenty donors' levels were 0.13 eV from measured ones on average, but the eight deeper than 0.1 eV were 0.3 off and the worst 1.2."}}, "run_times": {"this_property": ["Our DFT code, r²SCAN single point (16 atoms, 3×3×3 k-mesh): 25 s on 4 vCPUs (Intel Xeon).", "Our DFT code, HSE06 single point (16 atoms, 48 k-points): 3.5 min on 32 vCPUs (Intel Xeon).", "Our DFT code, r²SCAN single point with band energies (16 atoms, 4×4×4 k-mesh, bands at 4 k-points): 21 s on 16 vCPUs (Intel Xeon).", "Our DFT code, r²SCAN DFPT Γ-point phonons, permittivity and Born charges with their ground state (16 atoms, 4×4×4 k-mesh, further k-points of its own for the field's response): 5.7 min on 16 vCPUs (Intel Xeon).", "pydefect, finite-size charge corrections, 17 runs: 2 to 3 s each on 4 vCPUs, summing to 42 s.", "Its runs, timed or not, include those on the perfect crystal, and the semilocal search for the defect's structures."]}}